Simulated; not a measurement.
{"formula": "Ti2SnP", "space_group": "R3m", "property": "plasma frequency and Fermi velocity", "method": {"name": "r²SCAN", "program": "The DFT code and BoltzTraP2 26.3.1", "known_error": "In our tests on 28 metals, its plasma frequencies missed the measured ones by 13% in the median and were mostly too high, most of all in the magnets Fe and FeSn, at 1.7 and 2.6 times the measured."}, "notes": ["BoltzTraP2 interpolated the bands from 319 irreducible k-points. The sums over the Fermi surface are at 300 K, without spin–orbit coupling. The plasma frequency is Drude's, unscreened. All electrons are taken to have one mean free path λ, which isn't calculated. Correlations that make electrons heavier are left out.", "The remaining notes are on the crystal's structure and ground state.", "r²SCAN puts grey tin, the reference for Sn, about 0.1 eV per atom too far below white tin, the metal (against the real difference in Mehl et al., arXiv:2010.07168). So a metal's formation energy can be about 0.1 eV too high for each Sn atom, as our fit to measured intermetallics also finds, with a wide scatter. That changes its energy above the hull only where elemental Sn is a competing phase."], "structure": {"cell": {"a": 3.428, "c": 21.216}, "sites": [["Ti", "3a", 0, 0, 0], ["Ti", "3a", 0, 0, 0.2049], ["Sn", "3a", 0, 0, 0.4344], ["P", "3a", 0, 0, 0.6028]], "relaxed_in": "r²SCAN", "starting_structure": "a calculated one from the Alexandria database"}, "values": {"plasma_frequency_eV": 3.74, "rms_fermi_velocity_1e5_m_per_s": 3.76, "resistivity_times_mean_free_path_1e-16_ohm_m2": 15.5, "lowest_plasma_frequency_eV": 2.84, "highest_plasma_frequency_eV": 4.12, "resistivity_times_mean_free_path_along_best_axis_1e-16_ohm_m2": 12.6, "resistivity_times_mean_free_path_along_worst_axis_1e-16_ohm_m2": 29.0}, "ground_state": {"method": "r²SCAN", "program": "dft", "energy_above_hull_meV_per_atom": 85, "magnetic_order": "none"}, "notes_on_the_results": {"notes": ["The plasma frequency is 4.12 eV in the ab plane and 2.84 along c, with a root mean square of 3.74. On their own k-mesh, these sums have 0.68 states per eV and atom at the Fermi level.", "The resistivity times λ is 12.6 × 10⁻¹⁶ Ω m² in the ab plane and 29.0 along c, with a harmonic mean of 15.5."]}, "run_times": {"this_property": ["r²SCAN single point with band energies, 3 runs (4 atoms, 722 k-points): from 13 s (bands at 132 k-points) to 18 s (bands at 320 k-points) on 4 vCPUs (AMD EPYC), summing to 49 s.", "BoltzTraP2, band interpolation and Boltzmann transport, 2 runs (4 atoms, 5 bands): 4 s (132 irreducible k-points) and 5 s (319 irreducible k-points) on 4 vCPUs (AMD EPYC).", "Together these used 3.9 vCPU-minutes."]}}